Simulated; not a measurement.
{"formula": "Cu8Zn", "space_group": "I4/mmm", "property": "Bader charges", "method": {"name": "r²SCAN, with Bader's analysis of the density", "program": "our DFT code", "known_error": "In our tests on over 100 crystals, our DFT code's and VASP's mean charges of an element differed by 0.01 e in the median, and by about 0.3 e at most, in perchlorates, where our DFT code's match a calculation with all the electrons."}, "notes": ["A Bader charge is not an oxidation state: in a salt it's usually smaller, and in an alloy it also counts how the atoms share the space.", "Our own script averages the atoms' charges, and gives any maximum of the density on a bond between two like atoms of a non-metal or metalloid to those atoms.", "Electrons between the atoms, as in an electride, count as an atom's unless the density has a maximum there."], "values": {"mean_charges_e": {"Cu": -0.03, "Zn": 0.24}, "mean_basin_volumes_Å3": {"Cu": 11.7, "Zn": 11.5}}, "structure": {"cell": {"a": 7.625, "c": 3.606}, "sites": [["Cu", "8h", 0.3322, 0.3322, 0], ["Cu", "8i", 0.3348, 0, 0], ["Zn", "2a", 0, 0, 0]], "relaxed_in": "r²SCAN", "starting_structure": "a calculated one from the Alexandria database"}, "ground_state": {"method": "r²SCAN", "program": "our DFT code", "energy_above_hull_meV_per_atom": 0, "magnetic_order": "none"}, "run_times": {"this_property": ["Our DFT code, r²SCAN single point with Bader charges (9 atoms, 1,029 k-points): 47 s on 4 vCPUs (AMD EPYC)."]}}